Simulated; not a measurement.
{"series": "on several surfaces: first ZnMe₂ binds at X–H and loses Me as CH₄; then H₂O replaces the grafted group's Me with OH, releasing CH₄; and in this step the grafted group loses OH as H₂O to another X–H", "what_changes": "the surface", "about": "These values are gathered from the members' own records, and the series may have further members that aren't given here. A pair of members is compared in the methods that have both. The methods disagree on it if two put it in opposite orders, each by more than any stated margin, and it's otherwise too close to tell if one is within that margin. Signs are counted likewise. A percentage is null where the mean size is within the margin. Agreement between methods doesn't show that they're right.", "quantities": [{"quantity": "the barrier from the lowest earlier minimum on the surface to the saddle, in eV", "methods_and_checks": [{"for": ["amorphous SiO₂ with 4.1 OH per nm²"], "about": "Plane-wave PAW DFT on slabs in the DFT code, with no zero-point terms. A learned potential proposed the structures, r²SCAN+rVV10 converged them, and any other method is a single point on those. This sort of step hasn't been checked against measurements. Where 17 of our saddles' energies from the gas were set against experiments, mostly for small molecules on silicon and metals, r²SCAN+rVV10 was off by 0.38 eV on average (70% of their mean size), and too low in 16. On the same structures the error was 0.30 eV (55%) in rev-vdW-DF2, 0.28 eV (51%) in RPBE. RPBE has no dispersion term, so can put a state that dispersion binds, as it does a large adsorbed molecule, far too high. The methods' agreement is therefore also counted without it. A value “on a cluster” is a hybrid's on the slab, corrected to the named method on a cluster that is cut from it, and so isn't independent of that hybrid's."}, {"for": ["hydroxylated wurtzite ZnO(0001), with 5.6 bridging OH per nm²"], "about": "Plane-wave PAW DFT on slabs in the DFT code, with no zero-point terms. A learned potential proposed the structures, r²SCAN+rVV10 converged them, and any other method is a single point on those. This sort of step hasn't been checked against measurements. Where 17 of our saddles' energies from the gas were set against experiments, mostly for small molecules on silicon and metals, r²SCAN+rVV10 was off by 0.38 eV on average (70% of their mean size), and too low in 16. On the same structures the error was 0.30 eV (55%) in rev-vdW-DF2, 0.28 eV (51%) in RPBE. RPBE has no dispersion term, so can put a state that dispersion binds, as it does a large adsorbed molecule, far too high. The methods' agreement is therefore also counted without it."}], "members": [{"member": "amorphous SiO₂ with 4.1 OH per nm²", "note": "Its own record lists a doubt. Its first exchange was kept to paired silanols, and so may be at another site than that exchange's own record has. Its largest rise ends at a product far above its lowest. It lies at whichever site of one amorphous patch its own search chose, so a difference from another member can be that of their sites.", "r²SCAN+rVV10": 0.09, "CCSD(T) on a cluster": 0.16, "HSE06-D3(BJ)": 0.1, "rev-vdW-DF2": 0.09, "RPBE": 0.16, "ωB97M-V": 0.17}, {"member": "hydroxylated wurtzite ZnO(0001), with 5.6 bridging OH per nm²", "note": "Its own record lists a doubt. Its step draws two distant sites together, and its energies may be far lower at a closer pair.", "r²SCAN+rVV10": 1.16, "HSE06-D3(BJ)": 1.2, "rev-vdW-DF2": 1.02, "RPBE": 0.93, "ωB97M-V": 1.31}], "agreement": {"margin": 0.03, "all methods but CCSD(T) on a cluster and RPBE": {"on_each_member's_sign": {"agree": 2, "disagree": 0}, "on_each_pair's_order": {"agree": 1, "disagree": 0}}, "all methods": {"on_each_member's_sign": {"agree": 2, "disagree": 0}, "on_each_pair's_order": {"agree": 1, "disagree": 0}}, "HSE06-D3(BJ) against r²SCAN+rVV10": {"on_each_member's_sign": {"agree": 2, "disagree": 0}, "on_each_pair's_order": {"agree": 1, "disagree": 0}, "mean_difference": 0.025, "mean_absolute_difference_as_percent_of_the_mean_size": 4.0, "mean_absolute_difference_in_changes_between_members_as_percent_of_their_mean_size": 2.8}, "rev-vdW-DF2 against r²SCAN+rVV10": {"on_each_member's_sign": {"agree": 2, "disagree": 0}, "on_each_pair's_order": {"agree": 1, "disagree": 0}, "mean_difference": -0.07, "mean_absolute_difference_as_percent_of_the_mean_size": 11.2, "mean_absolute_difference_in_changes_between_members_as_percent_of_their_mean_size": 13.1}, "ωB97M-V against r²SCAN+rVV10": {"on_each_member's_sign": {"agree": 2, "disagree": 0}, "on_each_pair's_order": {"agree": 1, "disagree": 0}, "mean_difference": 0.115, "mean_absolute_difference_as_percent_of_the_mean_size": 18.4, "mean_absolute_difference_in_changes_between_members_as_percent_of_their_mean_size": 6.5}, "RPBE against r²SCAN+rVV10": {"on_each_member's_sign": {"agree": 2, "disagree": 0}, "on_each_pair's_order": {"agree": 1, "disagree": 0}, "mean_difference": -0.08, "mean_absolute_difference_as_percent_of_the_mean_size": 24.0, "mean_absolute_difference_in_changes_between_members_as_percent_of_their_mean_size": 28.0}}}, {"quantity": "the largest rise on the whole way from the reactants to the products, any desorption included, in eV", "methods_and_checks": [{"for": ["amorphous SiO₂ with 4.1 OH per nm²"], "about": "Plane-wave PAW DFT on slabs in the DFT code, with no zero-point terms. A learned potential proposed the structures, r²SCAN+rVV10 converged them, and any other method is a single point on those. This sort of step hasn't been checked against measurements. Where 17 of our saddles' energies from the gas were set against experiments, mostly for small molecules on silicon and metals, r²SCAN+rVV10 was off by 0.38 eV on average (70% of their mean size), and too low in 16. On the same structures the error was 0.30 eV (55%) in rev-vdW-DF2, 0.28 eV (51%) in RPBE. RPBE has no dispersion term, so can put a state that dispersion binds, as it does a large adsorbed molecule, far too high. The methods' agreement is therefore also counted without it. A value “on a cluster” is a hybrid's on the slab, corrected to the named method on a cluster that is cut from it, and so isn't independent of that hybrid's."}, {"for": ["hydroxylated wurtzite ZnO(0001), with 5.6 bridging OH per nm²"], "about": "Plane-wave PAW DFT on slabs in the DFT code, with no zero-point terms. A learned potential proposed the structures, r²SCAN+rVV10 converged them, and any other method is a single point on those. This sort of step hasn't been checked against measurements. Where 17 of our saddles' energies from the gas were set against experiments, mostly for small molecules on silicon and metals, r²SCAN+rVV10 was off by 0.38 eV on average (70% of their mean size), and too low in 16. On the same structures the error was 0.30 eV (55%) in rev-vdW-DF2, 0.28 eV (51%) in RPBE. RPBE has no dispersion term, so can put a state that dispersion binds, as it does a large adsorbed molecule, far too high. The methods' agreement is therefore also counted without it."}], "members": [{"member": "amorphous SiO₂ with 4.1 OH per nm²", "note": "Its own record lists a doubt. Its first exchange was kept to paired silanols, and so may be at another site than that exchange's own record has. Its largest rise ends at a product far above its lowest. It lies at whichever site of one amorphous patch its own search chose, so a difference from another member can be that of their sites.", "r²SCAN+rVV10": 1.74, "CCSD(T) on a cluster": 1.62, "HSE06-D3(BJ)": 1.67, "rev-vdW-DF2": 1.6, "RPBE": 1.22, "ωB97M-V": 1.64}, {"member": "hydroxylated wurtzite ZnO(0001), with 5.6 bridging OH per nm²", "note": "Its own record lists a doubt. Its step draws two distant sites together, and its energies may be far lower at a closer pair.", "r²SCAN+rVV10": 2.03, "HSE06-D3(BJ)": 2.02, "rev-vdW-DF2": 1.89, "RPBE": 1.54, "ωB97M-V": 2.08}], "agreement": {"margin": 0.03, "all methods but CCSD(T) on a cluster and RPBE": {"on_each_member's_sign": {"agree": 2, "disagree": 0}, "on_each_pair's_order": {"agree": 1, "disagree": 0}}, "all methods": {"on_each_member's_sign": {"agree": 2, "disagree": 0}, "on_each_pair's_order": {"agree": 1, "disagree": 0}}, "HSE06-D3(BJ) against r²SCAN+rVV10": {"on_each_member's_sign": {"agree": 2, "disagree": 0}, "on_each_pair's_order": {"agree": 1, "disagree": 0}, "mean_difference": -0.04, "mean_absolute_difference_as_percent_of_the_mean_size": 2.1, "mean_absolute_difference_in_changes_between_members_as_percent_of_their_mean_size": 20.7}, "rev-vdW-DF2 against r²SCAN+rVV10": {"on_each_member's_sign": {"agree": 2, "disagree": 0}, "on_each_pair's_order": {"agree": 1, "disagree": 0}, "mean_difference": -0.14, "mean_absolute_difference_as_percent_of_the_mean_size": 7.4, "mean_absolute_difference_in_changes_between_members_as_percent_of_their_mean_size": 0.0}, "ωB97M-V against r²SCAN+rVV10": {"on_each_member's_sign": {"agree": 2, "disagree": 0}, "on_each_pair's_order": {"agree": 1, "disagree": 0}, "mean_difference": -0.025, "mean_absolute_difference_as_percent_of_the_mean_size": 4.0, "mean_absolute_difference_in_changes_between_members_as_percent_of_their_mean_size": 51.7}, "RPBE against r²SCAN+rVV10": {"on_each_member's_sign": {"agree": 2, "disagree": 0}, "on_each_pair's_order": {"agree": 1, "disagree": 0}, "mean_difference": -0.505, "mean_absolute_difference_as_percent_of_the_mean_size": 26.8, "mean_absolute_difference_in_changes_between_members_as_percent_of_their_mean_size": 10.3}}}, {"quantity": "the reaction energy, in eV", "methods_and_checks": [{"for": ["amorphous SiO₂ with 4.1 OH per nm²"], "about": "Plane-wave PAW DFT on slabs in the DFT code, with no zero-point terms. A learned potential proposed the structures, r²SCAN+rVV10 converged them, and any other method is a single point on those. This sort of step hasn't been checked against measurements. Where 17 of our saddles' energies from the gas were set against experiments, mostly for small molecules on silicon and metals, r²SCAN+rVV10 was off by 0.38 eV on average (70% of their mean size), and too low in 16. On the same structures the error was 0.30 eV (55%) in rev-vdW-DF2, 0.28 eV (51%) in RPBE. RPBE has no dispersion term, so can put a state that dispersion binds, as it does a large adsorbed molecule, far too high. The methods' agreement is therefore also counted without it. A value “on a cluster” is a hybrid's on the slab, corrected to the named method on a cluster that is cut from it, and so isn't independent of that hybrid's."}, {"for": ["hydroxylated wurtzite ZnO(0001), with 5.6 bridging OH per nm²"], "about": "Plane-wave PAW DFT on slabs in the DFT code, with no zero-point terms. A learned potential proposed the structures, r²SCAN+rVV10 converged them, and any other method is a single point on those. This sort of step hasn't been checked against measurements. Where 17 of our saddles' energies from the gas were set against experiments, mostly for small molecules on silicon and metals, r²SCAN+rVV10 was off by 0.38 eV on average (70% of their mean size), and too low in 16. On the same structures the error was 0.30 eV (55%) in rev-vdW-DF2, 0.28 eV (51%) in RPBE. RPBE has no dispersion term, so can put a state that dispersion binds, as it does a large adsorbed molecule, far too high. The methods' agreement is therefore also counted without it."}], "members": [{"member": "amorphous SiO₂ with 4.1 OH per nm²", "note": "Its own record lists a doubt. Its first exchange was kept to paired silanols, and so may be at another site than that exchange's own record has. Its largest rise ends at a product far above its lowest. It lies at whichever site of one amorphous patch its own search chose, so a difference from another member can be that of their sites.", "r²SCAN+rVV10": 1.02, "HSE06-D3(BJ)": 0.98, "rev-vdW-DF2": 0.97, "RPBE": 0.77, "ωB97M-V": 0.86}, {"member": "hydroxylated wurtzite ZnO(0001), with 5.6 bridging OH per nm²", "note": "Its own record lists a doubt. Its step draws two distant sites together, and its energies may be far lower at a closer pair.", "r²SCAN+rVV10": 1.88, "HSE06-D3(BJ)": 1.89, "rev-vdW-DF2": 1.68, "RPBE": 1.31, "ωB97M-V": 1.92}], "agreement": {"margin": 0.03, "all methods but RPBE": {"on_each_member's_sign": {"agree": 2, "disagree": 0}, "on_each_pair's_order": {"agree": 1, "disagree": 0}}, "all methods": {"on_each_member's_sign": {"agree": 2, "disagree": 0}, "on_each_pair's_order": {"agree": 1, "disagree": 0}}, "HSE06-D3(BJ) against r²SCAN+rVV10": {"on_each_member's_sign": {"agree": 2, "disagree": 0}, "on_each_pair's_order": {"agree": 1, "disagree": 0}, "mean_difference": -0.015, "mean_absolute_difference_as_percent_of_the_mean_size": 1.7, "mean_absolute_difference_in_changes_between_members_as_percent_of_their_mean_size": 5.8}, "rev-vdW-DF2 against r²SCAN+rVV10": {"on_each_member's_sign": {"agree": 2, "disagree": 0}, "on_each_pair's_order": {"agree": 1, "disagree": 0}, "mean_difference": -0.125, "mean_absolute_difference_as_percent_of_the_mean_size": 8.6, "mean_absolute_difference_in_changes_between_members_as_percent_of_their_mean_size": 17.4}, "ωB97M-V against r²SCAN+rVV10": {"on_each_member's_sign": {"agree": 2, "disagree": 0}, "on_each_pair's_order": {"agree": 1, "disagree": 0}, "mean_difference": -0.06, "mean_absolute_difference_as_percent_of_the_mean_size": 6.9, "mean_absolute_difference_in_changes_between_members_as_percent_of_their_mean_size": 23.3}, "RPBE against r²SCAN+rVV10": {"on_each_member's_sign": {"agree": 2, "disagree": 0}, "on_each_pair's_order": {"agree": 1, "disagree": 0}, "mean_difference": -0.41, "mean_absolute_difference_as_percent_of_the_mean_size": 28.3, "mean_absolute_difference_in_changes_between_members_as_percent_of_their_mean_size": 37.2}}}]}